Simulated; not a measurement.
{"formula": "C7H8Cl2O4", "space_group": "C2", "property": "refractive index and optical absorption", "method": {"name": "r²SCAN+rVV10 by independent particles, moved to HSE06's gap, without excitons, local fields, phonons or spin–orbit coupling", "program": "dft", "known_error": "In our tests on three crystals of molecules or rare-gas atoms the refractive index was 6 to 9% too high, partly because their relaxed cells are denser than the measured ones."}, "notes": ["Local fields, which are strong in a molecule or a molecular ion, would lower the index most along its bonds, and can halve the birefringence, though they hardly changed a carbonate's.", "The onsets rest on HSE06's gap, which is too narrow in such crystals, and leave out excitons, which lower a real edge and so take back much of that error, or reverse it. In our two tests, that gap lay 0.3 and 0.4 eV above the measured edge of absorption.", "The remaining notes are on the crystal's structure and ground state.", "In a crystal of molecules, the gap in r²SCAN+rVV10 was typically 35 to 45% narrower than by G₀W₀ in our tests."], "structure": {"cell": {"a": 14.15, "b": 8.874, "c": 9.613, "beta": 130.43}, "sites": [["C", "2a", 0, 0, 0], ["C", "2b", 0, 0.303, 0.5], ["C", "4c", 0.005, 0.0556, 0.4243], ["C", "4c", 0.0152, 0.7522, 0.093], ["C", "4c", 0.0966, 0.7045, 0.9269], ["C", "4c", 0.1038, 0.0937, 0.0395], ["C", "4c", 0.1146, 0.3975, 0.5844], ["C", "4c", 0.1351, 0.0074, 0.5053], ["H", "4c", 0.0603, 0.9787, 0.6883], ["H", "4c", 0.0668, 0.172, 0.9272], ["H", "4c", 0.0906, 0.6749, 0.1921], ["H", "4c", 0.1027, 0.4627, 0.4778], ["H", "4c", 0.1279, 0.475, 0.6838], ["H", "4c", 0.1469, 0.1585, 0.164], ["H", "4c", 0.1735, 0.0229, 0.0566], ["H", "4c", 0.1965, 0.3269, 0.6511], ["O", "4c", 0.0228, 0.204, 0.638], ["O", "4c", 0.0515, 0.9003, 0.1535], ["O", "4c", 0.1529, 0.7778, 0.8997], ["O", "4c", 0.2167, 0.0835, 0.5404], ["Cl", "4c", 0.1341, 0.51, 0.9928], ["Cl", "4c", 0.1544, 0.8089, 0.5506]], "relaxed_in": "r²SCAN+rVV10", "starting_structure": "a measured one from the Crystallography Open Database"}, "values": {"refractive_index_at_long_wavelengths": 1.62, "electronic_permittivity": 2.63, "refractive_index_at_589_nm": 1.64, "refractive_index_at_589_nm_by_polarisation": {"perpendicular to the ab plane": 1.54, "along a": 1.61, "along b": 1.76}, "birefringence_at_long_wavelengths": 0.207, "birefringence_at_589_nm": 0.221, "abbe_number": 51, "onset_of_direct_absorption_at_1_per_μm_eV": 5.52, "onset_above_band_gap_eV": 0.21, "onset_of_direct_absorption_at_10_per_μm_eV": 6.91, "direct_absorption_at_589_nm_per_μm": 0, "efficiency_of_an_ideal_solar_cell_0.5_μm_thick_by_direct_absorption_percent": 0.0}, "ground_state": {"method": "r²SCAN+rVV10", "program": "dft", "energy_above_hull_meV_per_atom": 270, "magnetic_order": "none"}, "notes_on_the_results": {"notes": ["Every transition is moved up by 1.30 eV, which makes the least direct gap 5.34 eV, as in HSE06. The band gap in HSE06 is 5.31 eV, and without phonons nothing is absorbed between the two.", "The transition across r²SCAN+rVV10's least direct gap, at Γ, is weak: its Kane energy 2|p|²/m is 0.02 eV, as a mean over polarisations. The first transition at that point whose mean Kane energy is 1 eV or more lies 1.85 eV higher.", "Some polarisation reaches 1 per μm at 5.41 eV, and at 5.67 eV all of them do, a spread of 0.25 eV. The first polarisation lies along b and the last nearly perpendicular to the ab plane, 90° apart. In between, the strongest absorption falls back to 0.81 per μm, at 5.50 eV.", "Up to 12 eV, the mean ε₂, smoothed by 0.1 eV, has peaks of 0.34 at 5.9 eV, 3.7 at 7.9 eV, 1.7 at 8.7 eV and 2.0 at 10.9 eV."]}, "run_times": {"this_property": ["HSE06 single point with band energies (42 atoms, 16 k-points, bands at 3 k-points): 31 s on 16 vCPUs (AMD EPYC).", "r²SCAN+rVV10 single point with independent-particle optics (42 atoms, 45 k-points, 182 bands, k·p interpolation between the k-points): 38 s on 16 vCPUs (AMD EPYC).", "r²SCAN+rVV10 single point with independent-particle optics (42 atoms, 45 k-points, 1 k-point for the optics, 66 empty bands): 36 s on 16 vCPUs (AMD EPYC).", "Together these used 28 vCPU-minutes."]}}